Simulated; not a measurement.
{"material": "amorphous SiO₂/largely crystalline HfO₂ with an oxide layer of 50% Ge and 50% Tl", "family": "dipole layers between amorphous silica and largely crystalline hafnia", "design": {"dopant": "Tl", "codopant": "Ge", "share": 50}, "added_cations_1e14_per_cm2": {"Ge": 3.63, "Tl": 3.63}, "method": "Learned potentials made this structure. NEP89 quenched the two films, and PET-MAD relaxed them, and then, with every mass set to 25 u, melted the middle of the stack at 5000 K, held it at 3200 K for 4.5 ps, cooled it to 1400 K in 9 ps and then to 100 K, and relaxed it. r²SCAN at 500 eV (PAW, Γ point, dipole correction) then relaxed it for up to 12 steps, towards 0.12 eV/Å. Atoms tagged 0 stayed where the potentials put them, and those tagged 2 moved as one body. The undoped stacks' and crystalline oxides' values were calculated beforehand in the DFT code, with the same PAW files. A threshold shift is the vacuum step of a blank, which is the same stack with a layer of HfO₂, less this stack's.", "check_against_measurements": "This method missed its check: for six elements, differences between mean shifts were 0.32 V off, where 0.25 was allowed and predicting no change gives 0.44. That supports a large change's direction, and not its size. The other quantities are unchecked. No measured shift was compared for Ge. No measured shift was compared for Tl.", "limits": "There is no silicon channel, gate metal or fixed charge, and the layer was put at the interface by hand. The potentials have no explicit long-range electrostatics. PET-MAD's energies favour large dipoles more than r²SCAN's do, so it probably exaggerates differences between layers. The slab's free faces can set its gap. The melt's height is fixed by an assumed volume for each oxide, which the added thickness mostly repeats.", "note": "This is one small glass. Its step scatters from glass to glass by 0.6 to 1.2 V, depending on the layer, so only the mean of many is a prediction. A state's shares are as the DFT code divides it among the atoms, and another division would give other shares.", "zero_of_the_shifts": "The blank only adds HfO₂ to HfO₂, which should shift nothing, yet its vacuum step lies 0.26 ± 0.05 V from that of the stack with no layer, for an unknown cause. So the zero of these shifts is unsure by about that much, and those from the blank were mostly more negative than the measured ones.", "threshold_shift_of_all_cells_V": {"mean": -0.809, "standard_error": 0.084, "cells": 128, "mean_from_the_stack_with_no_layer": -0.544}, "r2SCAN": {"vacuum_step_hafnia_less_silica_eV": -1.786, "slab_gap_eV": 3.432, "highest_filled_state_shares": {"O": 0.7, "Si": 0.03, "Hf": 0.01, "Ge": 0.01, "Tl": 0.26}, "lowest_empty_state_shares": {"O": 0.39, "Si": 0.0, "Hf": 0.61, "Ge": 0.0, "Tl": 0.0}, "threshold_shift_V": -0.071, "largest_force_left_eV_per_angstrom": 0.109, "dopants": {"Ge": {"effective_coordination_number": 3.9, "oxygen_bond_angstrom": 1.754, "share_of_its_oxygens_on_Si": 0.2, "share_of_its_oxygens_on_Hf": 0.67}, "Tl": {"effective_coordination_number": 3.11, "oxygen_bond_angstrom": 2.604, "share_of_its_oxygens_on_Si": 0.42, "share_of_its_oxygens_on_Hf": 0.42}}, "Si_O_Si_bridges": 45, "oxygens_on_one_Si": 6, "O_O_bonds": 0}, "structure_from_the_learned_potentials": {"cell_angstrom": [10.5, 10.5, 29.0], "elements": "O O Si O Si O O O O O Si Si O O O O O O O Si O O Si O O O O O Si O O O O Si O Si O Si O O Si O O O Si O O O Si O Si Si Si Si Si O O O O O O O O O Si Si Si Si O Si O Si Hf O O O Hf Hf O O O O O O Hf Hf O O O O O O O O O O O O O O O Hf Hf O O Hf Hf O O Hf Hf O O O Hf O O Hf Hf Hf O Hf O O O O O Hf O O Hf Hf O Hf O O O O Hf Hf O O Hf Hf O Ge O O Tl O Ge O O O O O Ge Tl Ge Tl Tl O", "tags": "000100110111100000111011001101010000010101100100101111111100111110000000112212212121222121111221222222112111122221221122112121122211211112121112111111111111111111", "positions_angstrom": [[3.497, 2.172, 6.194], [4.709, 10.22, 8.521], [0.591, 2.062, 8.556], [7.445, 2.576, 9.16], [2.102, 1.363, 6.204], [1.678, 7.81, 5.096], [0.582, 2.165, 10.148], [5.396, 1.332, 10.864], [9.574, 1.588, 8.212], [8.329, 0.511, 10.506], [7.101, 4.058, 9.614], [9.663, 5.19, 11.204], [5.987, 4.212, 10.739], [1.025, 2.388, 5.538], [9.637, 4.157, 6.287], [4.038, 8.484, 5.748], [7.383, 0.137, 8.163], [5.687, 0.768, 6.354], [4.738, 7.831, 10.803], [4.564, 4.7, 11.271], [10.469, 6.019, 10.063], [10.448, 8.305, 8.829], [4.542, 1.039, 9.5], [8.399, 4.632, 10.374], [1.365, 6.654, 7.477], [8.922, 6.267, 7.907], [8.324, 7.609, 10.134], [2.339, 7.78, 9.744], [2.509, 8.99, 5.854], [8.98, 9.16, 12.229], [2.26, 10.498, 5.329], [3.135, 1.15, 10.34], [4.19, 7.248, 8.125], [8.236, 1.189, 9.031], [9.948, 6.637, 5.561], [6.011, 10.142, 7.495], [7.526, 5.428, 5.867], [3.804, 7.085, 9.689], [5.747, 3.474, 6.269], [4.838, 5.801, 12.454], [4.978, 2.168, 6.808], [9.198, 6.388, 12.263], [10.389, 3.958, 11.947], [4.911, 2.234, 8.451], [9.001, 5.64, 6.416], [6.867, 7.57, 12.354], [5.216, 6.1, 6.229], [1.629, 1.094, 7.752], [0.423, 2.388, 11.744], [0.963, 3.523, 7.916], [5.266, 7.365, 12.28], [9.516, 7.033, 9.186], [4.77, 8.723, 15.031], [3.963, 1.73, 11.734], [8.359, 7.725, 11.759], [3.755, 5.512, 10.106], [3.864, 3.388, 11.844], [1.755, 2.058, 12.507], [6.573, 4.87, 8.322], [2.074, 9.091, 7.407], [7.537, 0.585, 13.245], [4.62, 8.199, 13.49], [9.834, 1.324, 12.372], [3.988, 0.972, 13.121], [8.63, 0.283, 12.083], [6.244, 4.941, 6.714], [4.938, 7.596, 6.756], [1.471, 7.997, 8.402], [6.199, 8.6, 7.029], [1.042, 6.544, 5.878], [1.518, 5.007, 5.594], [0.704, 3.779, 6.313], [9.852, 9.041, 19.763], [4.69, 2.637, 19.968], [6.34, 6.521, 22.089], [9.84, 3.998, 21.899], [6.349, 3.854, 19.781], [8.09, 5.405, 22.381], [8.086, 9.284, 23.835], [8.022, 10.384, 20.149], [6.34, 3.996, 21.897], [8.1, 5.125, 20.32], [2.84, 6.52, 22.09], [1.134, 10.375, 20.148], [4.589, 5.406, 22.381], [1.088, 0.158, 22.367], [8.093, 6.846, 23.901], [3.014, 5.579, 18.356], [9.839, 1.277, 22.081], [2.979, 10.294, 18.234], [9.753, 7.651, 18.185], [4.42, 1.608, 16.579], [4.653, 5.09, 20.276], [4.587, 9.285, 23.839], [4.59, 6.845, 23.904], [1.083, 5.118, 20.063], [6.337, 9.248, 21.885], [4.588, 4.032, 23.85], [9.84, 6.523, 22.079], [4.587, 1.59, 23.895], [9.84, 9.251, 21.883], [6.34, 7.995, 23.471], [4.883, 6.367, 17.72], [4.542, 10.31, 20.253], [2.84, 9.246, 21.885], [8.098, 6.528, 18.77], [9.85, 3.719, 19.842], [9.768, 0.041, 18.363], [8.136, 2.602, 19.708], [1.088, 5.406, 22.38], [9.84, 7.993, 23.466], [1.09, 4.032, 23.852], [1.089, 1.589, 23.898], [6.62, 7.724, 18.117], [2.84, 7.994, 23.472], [2.838, 1.272, 22.079], [0.908, 2.538, 20.109], [4.544, 1.227, 18.563], [9.839, 2.739, 23.479], [6.339, 2.738, 23.477], [8.741, 4.0, 15.7], [1.092, 1.247, 18.536], [8.088, 4.031, 23.853], [8.037, 0.722, 16.237], [2.838, 3.996, 21.896], [6.345, 2.582, 17.949], [10.177, 2.662, 17.817], [4.588, 0.156, 22.365], [1.084, 6.844, 23.901], [6.339, 1.273, 22.083], [7.983, 1.068, 18.328], [2.932, 3.994, 19.753], [8.089, 1.589, 23.899], [2.835, 8.921, 19.835], [1.148, 7.824, 19.898], [8.102, 7.896, 20.199], [1.144, 0.304, 16.503], [1.088, 9.284, 23.837], [1.074, 6.383, 18.266], [8.089, 0.159, 22.366], [4.439, 7.846, 19.323], [6.5, 5.252, 18.336], [6.289, 9.009, 19.713], [2.839, 2.738, 23.475], [3.352, 9.516, 15.289], [5.474, 2.995, 16.383], [0.937, 5.138, 16.593], [9.612, 5.112, 18.29], [2.091, 9.99, 12.773], [4.932, 4.62, 16.38], [2.342, 9.575, 16.681], [6.293, 2.419, 14.904], [2.015, 8.008, 17.367], [4.827, 7.501, 16.082], [5.998, 9.765, 15.142], [2.744, 2.449, 18.405], [10.026, 4.141, 16.75], [7.419, 4.531, 13.844], [6.906, 0.743, 14.883], [9.613, 9.286, 15.808], [2.654, 2.738, 14.649], [6.244, 0.005, 18.336]]}, "structure_after_r2SCAN": {"cell_angstrom": [10.5, 10.5, 29.0], "elements": "O O Si O Si O O O O O Si Si O O O O O O O Si O O Si O O O O O Si O O O O Si O Si O Si O O Si O O O Si O O O Si O Si Si Si Si Si O O O O O O O O O Si Si Si Si O Si O Si Hf O O O Hf Hf O O O O O O Hf Hf O O O O O O O O O O O O O O O Hf Hf O O Hf Hf O O Hf Hf O O O Hf O O Hf Hf Hf O Hf O O O O O Hf O O Hf Hf O Hf O O O O Hf Hf O O Hf Hf O Ge O O Tl O Ge O O O O O Ge Tl Ge Tl Tl O", "tags": "000100110111100000111011001101010000010101100100101111111100111110000000112212212121222121111221222222112111122221221122112121122211211112121112111111111111111111", "positions_angstrom": [[3.497, 2.172, 6.194], [4.709, 10.22, 8.521], [0.591, 2.062, 8.556], [7.454, 2.573, 9.174], [2.102, 1.363, 6.204], [1.678, 7.81, 5.096], [0.586, 2.142, 10.15], [5.421, 1.316, 10.853], [9.574, 1.588, 8.212], [8.348, 0.468, 10.476], [7.1, 4.055, 9.607], [9.672, 5.182, 11.19], [5.956, 4.163, 10.701], [1.025, 2.388, 5.538], [9.637, 4.157, 6.287], [4.038, 8.484, 5.748], [7.383, 0.137, 8.163], [5.687, 0.768, 6.354], [4.795, 7.772, 10.739], [4.549, 4.664, 11.253], [10.473, 6.0, 10.042], [10.448, 8.305, 8.829], [4.55, 1.035, 9.495], [8.381, 4.645, 10.383], [1.365, 6.654, 7.477], [8.922, 6.267, 7.907], [8.326, 7.586, 10.132], [2.341, 7.766, 9.745], [2.509, 8.99, 5.854], [9.026, 9.129, 12.207], [2.26, 10.498, 5.329], [3.149, 1.141, 10.345], [4.19, 7.248, 8.125], [8.236, 1.189, 9.031], [9.948, 6.637, 5.561], [6.011, 10.142, 7.495], [7.526, 5.428, 5.867], [3.796, 7.05, 9.674], [5.747, 3.474, 6.269], [4.882, 5.757, 12.424], [4.978, 2.168, 6.808], [9.23, 6.374, 12.259], [10.384, 3.941, 11.928], [4.911, 2.234, 8.451], [9.001, 5.64, 6.416], [6.893, 7.544, 12.355], [5.216, 6.1, 6.229], [1.629, 1.094, 7.752], [0.406, 2.368, 11.743], [0.963, 3.523, 7.916], [5.3, 7.316, 12.218], [9.521, 7.029, 9.181], [4.74, 8.615, 14.928], [3.997, 1.699, 11.729], [8.382, 7.698, 11.753], [3.719, 5.478, 10.106], [3.867, 3.352, 11.856], [1.722, 2.028, 12.521], [6.573, 4.87, 8.322], [2.074, 9.091, 7.407], [7.488, 0.488, 13.152], [4.586, 8.155, 13.378], [9.79, 1.326, 12.365], [3.987, 0.911, 13.096], [8.639, 0.239, 12.044], [6.244, 4.941, 6.714], [4.938, 7.596, 6.756], [1.471, 7.997, 8.402], [6.199, 8.6, 7.029], [1.042, 6.544, 5.878], [1.518, 5.007, 5.594], [0.704, 3.779, 6.313], [9.83, 8.844, 19.6], [4.673, 2.461, 19.797], [6.314, 6.314, 21.923], [9.814, 3.791, 21.733], [6.331, 3.678, 19.612], [8.064, 5.199, 22.215], [8.06, 9.078, 23.669], [7.997, 10.192, 19.993], [6.314, 3.79, 21.731], [8.082, 4.944, 20.152], [2.814, 6.314, 21.924], [1.112, 10.176, 19.988], [4.564, 5.2, 22.215], [1.062, -0.048, 22.201], [8.067, 6.639, 23.735], [2.985, 5.41, 18.21], [9.813, 1.071, 21.915], [2.942, 10.11, 18.073], [9.731, 7.467, 18.028], [4.407, 1.448, 16.431], [4.625, 4.906, 20.114], [4.561, 9.079, 23.672], [4.564, 6.638, 23.738], [1.042, 4.922, 19.885], [6.311, 9.042, 21.719], [4.562, 3.825, 23.684], [9.814, 6.317, 21.913], [4.562, 1.383, 23.729], [9.814, 9.045, 21.717], [6.315, 7.789, 23.305], [4.851, 6.202, 17.56], [4.508, 10.122, 20.09], [2.814, 9.04, 21.718], [8.068, 6.355, 18.605], [9.816, 3.541, 19.667], [9.737, -0.151, 18.214], [8.104, 2.419, 19.568], [1.063, 5.199, 22.214], [9.814, 7.787, 23.3], [1.064, 3.826, 23.686], [1.063, 1.383, 23.732], [6.596, 7.561, 17.95], [2.814, 7.788, 23.306], [2.813, 1.066, 21.913], [0.844, 2.327, 19.954], [4.506, 1.044, 18.408], [9.814, 2.533, 23.313], [6.313, 2.532, 23.311], [8.746, 3.836, 15.487], [1.045, 1.063, 18.385], [8.062, 3.825, 23.687], [8.009, 0.595, 16.11], [2.812, 3.79, 21.73], [6.336, 2.433, 17.792], [10.127, 2.476, 17.657], [4.562, -0.05, 22.199], [1.059, 6.638, 23.735], [6.313, 1.066, 21.917], [7.963, 0.897, 18.188], [2.91, 3.815, 19.588], [8.063, 1.383, 23.733], [2.807, 8.733, 19.674], [1.133, 7.628, 19.733], [8.073, 7.71, 20.039], [1.091, 0.138, 16.346], [1.062, 9.078, 23.671], [1.05, 6.195, 18.085], [8.063, -0.047, 22.2], [4.415, 7.665, 19.168], [6.462, 5.089, 18.186], [6.262, 8.831, 19.544], [2.813, 2.532, 23.309], [3.336, 9.421, 15.177], [5.446, 2.853, 16.25], [0.93, 4.93, 16.445], [9.558, 4.921, 18.099], [2.088, 9.938, 12.662], [4.878, 4.469, 16.251], [2.284, 9.407, 16.53], [6.267, 2.293, 14.78], [1.971, 7.826, 17.183], [4.777, 7.371, 15.948], [6.0, 9.614, 15.072], [2.708, 2.264, 18.263], [10.001, 3.951, 16.574], [7.47, 4.236, 13.565], [6.853, 0.614, 14.78], [9.555, 9.139, 15.645], [2.567, 2.644, 14.672], [6.22, -0.156, 18.193]]}, "run_times": ["melt and quench of 2 cells with the learned potential PET-MAD, 64 runs (162 atoms): 2,270 to 5,699 s each on 4 vCPUs (AMD EPYC, Intel Xeon).", "r²SCAN relaxation, 128 runs (162 atoms): 89 to 699 s each on 16 vCPUs (AMD EPYC, Intel Xeon).", "HSE06 single point, 4 runs (162 atoms): 408 to 1,136 s each on 16 vCPUs (AMD EPYC, Intel Xeon)."]}